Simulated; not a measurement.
{"material": "amorphous Si₉₁Mg₉ oxide", "family": "silicate glasses and oxynitrides", "design": {"base": "Si", "second": "Mg", "second_percent": 9, "third": null, "third_percent": 0, "fourth": null, "fourth_percent": 0, "nitrogen": 0}, "nominal_atomic_percent": {"Mg": 3.09, "O": 65.64, "Si": 31.27}, "method": "One cell of this glass, which learned potentials quenched from the melt and DFT then relaxed. One cell's values scatter about the glass's. Springs kept the hot anions from pairing. So fast a quench leaves more disorder than a real glass has, and the composition may really crystallise or unmix. VASP then calculated the cells in r²SCAN+rVV10 at one k-point, without spin. A cell counts as relaxed if no force is over 0.15 eV/Å. A learned potential proposes how the ions follow a strain or a field, and directions in which it slides are pinned. That can leave one cell's modulus a fifth too high. The moduli are Voigt's averages, an upper bound. Neighbours are counted within 1.32 times the cation's usual distance to its three nearest anions, and their means are over the cations. The mean bond length averages each kind of bond's median. The formation energy is from the elements' crystals and molecules, whose runs had their own cutoff and k-meshes, with no correction. The electrons' responses are plain r²SCAN's. The spectrum is of independent electrons on a finer mesh, with the empty bands raised by HSE06's shift. Tauc's line is fitted where α is 30,000 to 200,000 per cm, and no gap is given where it ends well below the cells' lowest transitions. The index is at 633 nm, from ε∞ in a finite field, with that spectrum's dispersion.", "check_against_measurements": {"summary": "Against measurements on dense films and bulk glasses of oxides and oxynitrides, this method's mean error, and its root-mean-square error in a change, were: density 1% low and 5% (45 cases); Young's modulus 18% low and 21% (29 cases); index 1% high and 3% (34 cases); dielectric constant κ 3% low and 37% (76 cases); Tauc gap 13% low and 23% (31 cases, and 1 with no value). Over amorphous materials of all sorts, they were 1% high and 2% for 50 bond lengths, and 1% high and 13% for 53 coordination numbers. No formation energy or thermal conductivity was compared.", "properties": {"density": {"bar": "met", "least_change_taken_as_resolved": "12%"}, "Young's modulus": {"bar": "missed, with an error in a change of 21% (23% among films), against a bar of 11% and 64% for predicting no change", "least_change_taken_as_resolved": "26%"}, "refractive index": {"bar": "missed, with an error in a change of 4.1% among films, against a bar of 3.5% and 19% for predicting no change", "least_change_taken_as_resolved": "7%"}, "dielectric constant κ": {"bar": "missed, with an error in a change of 37% (45% among films), against a bar of 15% and 90% for predicting no change", "least_change_taken_as_resolved": "57%"}, "Tauc gap": {"bar": "missed, with an error in a change of 23%, against a bar of 9% and 39% for predicting no change", "least_change_taken_as_resolved": "26%"}, "mean bond length": {"bar": "missed, with an error in a change of 2.7% among films, against a bar of 2% and 22% for predicting no change", "least_change_taken_as_resolved": "4%"}, "mean coordination number": {"bar": "missed, with an error in a change of 13% (15% among films), against a bar of 10% and 69% for predicting no change", "least_change_taken_as_resolved": "17%"}}}, "atoms_in_the_cell": {"Mg": 3, "O": 65, "Si": 31}, "density_g_per_cm3": 2.35, "youngs_modulus_gpa": 81.409, "mean_coordination": 4.059, "mean_bond_length_angstrom": 1.663, "formation_energy_ev_per_atom": -2.97, "static_dielectric_constant": 4.427, "refractive_index": 1.493, "tauc_gap_ev": 7.484, "bulk_modulus_gpa": 47.839, "shear_modulus_gpa": 33.464, "electronic_dielectric_constant": 2.204, "hse06_gap_between_levels_at_gamma_ev": 5.865, "failures": [], "structure_from_the_learned_potential": {"cubic_cell_side_angstrom": 11.214, "positions_angstrom": {"Mg": [[11.129, 6.634, 1.891], [5.814, 5.588, 10.613], [9.55, 7.04, 4.303]], "O": [[10.354, 0.952, 5.656], [9.362, 6.065, 0.854], [7.447, 9.837, 9.078], [7.083, 1.238, 1.875], [9.962, 5.444, 5.727], [8.319, 8.442, 11.159], [0.347, 10.178, 2.21], [2.108, 10.556, 4.105], [3.648, 5.397, 10.924], [8.128, 8.142, 5.032], [10.489, 5.102, 8.769], [1.844, 9.557, 8.39], [1.431, 4.804, 5.751], [6.204, 9.49, 6.815], [9.742, 3.258, 7.126], [6.782, 5.768, 1.051], [2.939, 2.972, 10.164], [7.944, 5.132, 7.374], [8.039, 7.793, 7.716], [1.477, 6.437, 0.932], [9.686, 2.513, 9.551], [4.79, 1.059, 0.441], [10.044, 8.073, 2.656], [5.854, 3.826, 3.493], [5.448, 3.684, 10.786], [3.012, 3.247, 7.305], [10.42, 7.321, 10.072], [9.187, 1.617, 3.443], [3.852, 5.471, 6.552], [8.965, 10.543, 2.211], [8.372, 3.871, 11.213], [0.268, 7.456, 7.709], [4.176, 9.819, 1.06], [10.862, 3.336, 4.543], [3.475, 3.605, 4.584], [3.141, 8.181, 3.711], [7.286, 1.595, 10.477], [4.094, 5.757, 3.434], [8.595, 10.379, 6.711], [4.266, 10.401, 8.345], [7.503, 5.967, 4.006], [7.943, 6.246, 9.795], [8.36, 4.147, 2.557], [9.425, 1.534, 0.779], [11.187, 5.876, 3.66], [6.717, 10.509, 0.278], [5.739, 8.319, 10.591], [2.745, 10.941, 10.486], [2.378, 1.019, 8.345], [0.805, 3.039, 8.603], [7.955, 3.703, 5.171], [3.763, 3.652, 1.734], [4.516, 7.365, 1.517], [6.061, 6.698, 6.019], [10.173, 9.892, 4.482], [5.707, 7.91, 3.762], [11.032, 9.977, 6.968], [4.174, 7.913, 7.454], [1.583, 6.14, 9.511], [3.93, 9.857, 5.721], [2.503, 0.522, 1.757], [0.595, 1.299, 3.387], [1.681, 8.555, 5.846], [5.829, 6.159, 8.453], [3.161, 7.911, 10.616]], "Si": [[2.35, 2.607, 8.662], [7.342, 4.354, 3.806], [7.639, 9.378, 7.526], [3.542, 0.025, 0.635], [4.897, 6.524, 7.105], [4.269, 4.162, 3.226], [2.721, 9.268, 4.826], [9.004, 7.042, 10.783], [0.105, 6.482, 8.995], [10.151, 9.647, 2.862], [4.359, 7.302, 3.106], [10.496, 3.476, 8.548], [8.881, 4.353, 6.331], [0.929, 8.865, 7.247], [1.402, 0.026, 2.833], [6.409, 0.875, 0.429], [10.558, 1.79, 4.278], [7.476, 6.381, 8.237], [7.076, 9.289, 10.552], [4.39, 8.41, 0.317], [6.842, 7.3, 4.725], [8.108, 4.945, 1.159], [4.635, 9.438, 7.103], [2.778, 10.781, 8.892], [3.953, 3.776, 0.036], [8.671, 0.92, 2.091], [0.076, 4.849, 4.865], [9.993, 10.606, 5.923], [8.685, 2.363, 10.797], [2.943, 4.234, 6.012], [2.401, 6.472, 10.886]]}}, "structure_relaxed_by_dft": {"cubic_cell_side_angstrom": 11.191, "positions_angstrom": {"Mg": [[11.117, 6.616, 1.893], [5.822, 5.573, 10.599], [9.544, 7.037, 4.292]], "O": [[10.35, 0.963, 5.651], [9.361, 6.045, 0.861], [7.456, 9.821, 9.068], [7.052, 1.258, 1.87], [9.929, 5.438, 5.718], [8.31, 8.43, 11.16], [0.331, 10.168, 2.188], [2.088, 10.539, 4.096], [3.653, 5.384, 10.884], [8.124, 8.136, 5.016], [10.453, 5.087, 8.754], [1.844, 9.516, 8.368], [1.421, 4.8, 5.766], [6.195, 9.464, 6.811], [9.73, 3.241, 7.103], [6.783, 5.767, 1.06], [2.949, 2.953, 10.14], [7.923, 5.11, 7.373], [8.031, 7.774, 7.703], [1.488, 6.429, 0.93], [9.674, 2.496, 9.531], [4.765, 1.062, 0.427], [10.017, 8.053, 2.638], [5.833, 3.815, 3.481], [5.46, 3.673, 10.787], [3.014, 3.229, 7.287], [10.402, 7.311, 10.051], [9.156, 1.613, 3.446], [3.85, 5.454, 6.539], [8.916, 10.516, 2.213], [8.368, 3.863, 11.189], [0.254, 7.426, 7.678], [4.163, 9.797, 1.053], [10.832, 3.346, 4.528], [3.448, 3.596, 4.569], [3.139, 8.175, 3.69], [7.266, 1.593, 10.441], [4.079, 5.746, 3.425], [8.582, 10.368, 6.696], [4.262, 10.385, 8.344], [7.491, 5.946, 4.009], [7.927, 6.238, 9.79], [8.35, 4.125, 2.558], [9.401, 1.522, 0.781], [11.182, 5.888, 3.668], [6.702, 10.5, 0.282], [5.736, 8.306, 10.561], [2.717, 10.912, 10.467], [2.358, 1.005, 8.315], [0.812, 3.044, 8.592], [7.928, 3.682, 5.167], [3.738, 3.641, 1.725], [4.509, 7.342, 1.5], [6.053, 6.697, 6.012], [10.161, 9.881, 4.466], [5.701, 7.893, 3.748], [11.018, 9.954, 6.945], [4.158, 7.899, 7.445], [1.578, 6.118, 9.486], [3.914, 9.843, 5.716], [2.493, 0.528, 1.754], [0.588, 1.315, 3.367], [1.677, 8.517, 5.821], [5.816, 6.147, 8.447], [3.158, 7.898, 10.576]], "Si": [[2.351, 2.592, 8.642], [7.323, 4.336, 3.8], [7.634, 9.361, 7.513], [3.523, 0.023, 0.63], [4.889, 6.512, 7.096], [4.249, 4.15, 3.216], [2.712, 9.252, 4.811], [8.992, 7.03, 10.777], [0.099, 6.463, 8.973], [10.116, 9.628, 2.848], [4.354, 7.289, 3.091], [10.477, 3.462, 8.528], [8.854, 4.337, 6.323], [0.926, 8.832, 7.224], [1.386, 0.032, 2.822], [6.384, 0.888, 0.422], [10.533, 1.799, 4.269], [7.463, 6.365, 8.229], [7.073, 9.278, 10.539], [4.385, 8.393, 0.305], [6.838, 7.29, 4.714], [8.104, 4.93, 1.164], [4.627, 9.423, 7.096], [2.763, 10.749, 8.873], [3.953, 3.764, 0.033], [8.637, 0.917, 2.094], [0.075, 4.852, 4.867], [9.98, 10.593, 5.908], [8.669, 2.352, 10.771], [2.934, 4.223, 6.004], [2.404, 6.459, 10.853]]}}, "run_times": ["melt and quench on the learned potential PET-MAD-S 1.6, 3 runs (99 atoms): 3,686 to 6,703 s each on 4 vCPUs (AMD EPYC, Intel Xeon).", "r²SCAN+rVV10 relaxation in VASP, 6 runs (99 atoms): 235 to 342 s each on 16 vCPUs (AMD EPYC, Intel Xeon).", "r²SCAN response to a field in VASP, 4 runs (99 atoms): 782 to 1,574 s each on 16 vCPUs (AMD EPYC, Intel Xeon).", "r²SCAN+rVV10 force constants in VASP, 4 runs (99 atoms): 446 to 875 s each on 16 vCPUs (AMD EPYC, Intel Xeon).", "r²SCAN+rVV10 elastic constants in VASP, 6 runs (99 atoms): 405 to 844 s each on 16 vCPUs (AMD EPYC, Intel Xeon).", "HSE06 levels in VASP, 4 runs (99 atoms): 158 to 330 s each on 16 vCPUs (AMD EPYC, Intel Xeon).", "r²SCAN optical spectrum in VASP, 4 runs (99 atoms): 366 to 507 s each on 16 vCPUs (AMD EPYC, Intel Xeon).", "melt and quench on the learned potential PET-MAD-S 1.6 (with VASP's single points, to correct its pressure), 3 runs (99 atoms): 7,335 to 9,471 s each on 4 vCPUs (AMD EPYC).", "r²SCAN response to a field in VASP (again, by damped steps, as the Born charges had missed their sum rule), 2 runs (99 atoms): 947 to 1,035 s each on 16 vCPUs (Intel Xeon)."]}